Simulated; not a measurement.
{"formula": "Rb2PbRh3F12", "space_group": "R-3m", "property": "relaxed structure and formation energy", "method": {"name": "r²SCAN", "program": "our DFT code", "known_error": "On oxides and halides in our tests, it missed measured formation enthalpies by 0.07 eV per atom and volumes by 1% on average. Its competing phases and elements may have used any of our builds. Put on one zero, their energies agreed within 0.13 meV per atom in nine of ten, but about one magnetic run in fifty ended in another state."}, "notes": ["A learned potential took the relaxation's first steps, and DFT finished it. No distortion of lower symmetry was looked for, except any that an order of spins or orbitals brings, so the crystal may be unstable against one.", "The values with spin–orbit coupling rest on a further run, with no atom moved and the spins started along c. All the others leave it out. In our tests on six compounds, our DFT code and VASP differed by 0.01 eV per atom on average in the coupling's effect on the formation energy.", "The hull is built from a list of measured and predicted phases of these elements, in the same method. Most of those were relaxed by a learned potential and then loosely by DFT, which in a few left the potential's cell as it was.", "In our tests the cohesive energies of 22 transition metals missed by 0.4 eV per atom on average, and a compound carries its elements' errors in proportion.", "Without spin–orbit coupling, which lowers free atoms of Tl, Pb, Bi and Po, the cohesive energy is too high.", "The states at the Fermi level are averaged over about 0.1 eV.", "A label such as F1 counts that element's sites, in the structure's order.", "The formation energy is relative to bcc Rb, fcc Pb, fcc Rh and F₂ molecules.", "Our list of phases has no other structure of this formula, so none was compared.", "Without a U, r²SCAN can turn an insulating oxide or halide with moments into a metal.", "r²SCAN can give a metal moments that are too large, or that the real one lacks, and can choose the wrong order."], "caution": "Some of these results are doubtful; see the notes after them.", "values": {"formation_energy_eV_per_atom": -2.166, "energy_above_hull_meV_per_atom": 54, "cohesive_energy_eV_per_atom": 3.9, "band_gap_eV": 0.0, "states_at_fermi_level_per_eV_per_atom": 0.25, "unenhanced_sommerfeld_coefficient_mJ_per_K2_per_mol_of_atoms": 0.58, "density_g_per_cm3": 5.21, "volume_Å3_per_atom": 16.19, "magnetic_order": "ferromagnetic", "kind_of_order_is_decided_in_this_method": false, "net_moment_μB_per_formula_unit": 1.0, "formation_energy_with_spin_orbit_eV_per_atom": -2.148, "band_gap_with_spin_orbit_eV": 0.0, "states_at_fermi_level_with_spin_orbit_per_eV_per_atom": 0.22, "dimensions_of_bonding": 3, "is_polar": false, "nearest_neighbours_Å": {"Rh–F": 1.99, "Pb–F": 2.54, "Rb–F": 2.77}, "neighbours": {"Rb": "9 F (3 at 2.77, 3 at 3.10 and 3 at 3.49 Å) [6 more F at 3.79 Å]", "Pb": "6 F at 2.54 Å", "Rh": "6 F (2 at 1.99 and 4 at 2.03 Å) [RhF₆ octahedron, angles 83 to 97°]", "F1": "2 Rh at 2.03 Å (138° apart) and 2 Rb at 3.10 and 3.49 Å", "F2": "1 Rh at 1.99 Å, 1 Pb at 2.54 Å and 1 Rb at 2.77 Å"}, "shortest_distances_of_other_pairs_Å": {"Pb–Rh": 3.66, "Rh–Rh": 3.79, "Rb–Rb": 3.96}, "lowest_mixture_of_other_formulas": [{"formula": "Rb2RhF5", "space_group": "P2_12_12_1", "share_of_atoms": 0.444, "formation_energy_eV_per_atom": -2.502, "structure_is_by_analogy": true}, {"formula": "Pb2RhF7", "space_group": "P2_1/c", "share_of_atoms": 0.278, "formation_energy_eV_per_atom": -2.298, "structure_is_from": "the Materials Project"}, {"formula": "RhF3", "space_group": "R-3c", "share_of_atoms": 0.259, "formation_energy_eV_per_atom": -1.811, "structure_is_from": "the Materials Project"}, {"formula": "Rh", "share_of_atoms": 0.018}], "energy_above_that_mixture_meV_per_atom": 54}, "structure": {"cell": {"a": 7.581, "c": 17.564}, "sites": [["Rb", "6c", 0, 0, 0.3873], ["Pb", "3a", 0, 0, 0], ["Rh", "9d", 0.5, 0, 0.5], ["F", "18h", 0.1335, 0.8665, 0.1484], ["F", "18h", 0.1542, 0.8458, 0.7206]], "relaxed_in": "r²SCAN", "before_relaxation": {"source": "a calculated one from the Alexandria database", "space_group": "R-3m", "cell": {"a": 7.702, "c": 18.043}, "sites": [["Rb", "6c", 0, 0, 0.3836], ["Pb", "3a", 0, 0, 0], ["Rh", "9d", 0.5, 0, 0.5], ["F", "18h", 0.1343, 0.8657, 0.1505], ["F", "18h", 0.1571, 0.8429, 0.7215]]}}, "notes_on_the_results": {"notes": ["Through its 6 F, Pb shares corners with 6 Rh. Through its 6 F, Rh shares corners with 2 Pb and 4 Rh (Rh–F–Rh 138°). That count leaves out Rb.", "The magnetic order is undecided, since the lowest states are too close to rank with confidence.", "Its Fermi level lies about 0.2 eV above a gap of about 1.0 eV, with 1 electron between them for every 18 atoms."]}, "run_times": {"relaxation_and_ground_state": ["The learned potential PET-MAD, first guess at the structure, which DFT may not use (18 atoms): 8 s on 4 vCPUs (Intel Xeon).", "Our DFT code, r²SCAN single point, 3 runs (18 atoms): from 16 s (4×4×4 k-mesh, light settings) to 25 s (4×4×4 k-mesh, spin-polarised, light settings) on 4 vCPUs (Intel Xeon), summing to 64 s.", "Our DFT code, r²SCAN single point, 6 runs (spin-polarised, light settings): from 14 s (18 atoms, 4×4×4 k-mesh) to 36 s (36 atoms, 32 k-points) on 16 vCPUs (Intel Xeon), summing to 2.4 min.", "Our DFT code, r²SCAN relaxation, 4 runs (spin-polarised): from 21 s (18 atoms, 7×7×7 k-mesh, 2 steps) to 43 s (36 atoms, 200 k-points, 2 steps) on 16 vCPUs (Intel Xeon), summing to 2.3 min.", "Our DFT code, r²SCAN single point with band energies, 2 runs (18 atoms, 400 k-points, spin-polarised): 8 s (bands at 3 k-points) and 46 s (bands at 101 k-points) on 16 vCPUs.", "Our DFT code, r²SCAN single point with density of states (18 atoms, 4×4×4 k-mesh, 8×8×8 k-mesh for the density of states, spin-polarised): 22 s on 16 vCPUs (AMD EPYC).", "Our DFT code, r²SCAN+SOC single point with density of states (18 atoms, 4×4×4 k-mesh, 8×8×8 k-mesh for the density of states): 66 s on 16 vCPUs (Intel Xeon).", "Together these used 2.0 vCPU-hours."]}}